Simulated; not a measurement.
{"formula": "Na4NpO4(OH)3·2H2O", "space_group": "P-1", "property": "dielectric response", "method": {"name": "r²SCAN perturbation theory, at 0 K", "program": "dft", "known_error": "In our tests against measurements, in r²SCAN, electronic permittivities under 5, in transition metals' compounds, were typically 10% off (4 crystals), and static ones under 20 were 4% off (85, mostly measured at room temperature), but no tested crystal was molecular or hydrogen-bonded or had Pa or a heavier actinide."}, "notes": ["Any group that turns in the real crystal, and would add to the static permittivity, is held here in one orientation.", "The indices and the reflectance, at normal incidence, hold well below the gap and above the vibrations, and the polarisability is by Clausius and Mossotti's relation. A single permittivity is a mean over directions, and the single index and the reflectance follow from the mean electronic permittivity. The principal indices are listed lowest first, and the birefringence is their spread.", "Tensors have x along a and y in the plane of a and b, and a Born tensor is that of the atom at its site's listed position, with a row for each direction of the field. An element's sites are numbered in the structure's order.", "The listed frequencies are harmonic, at Γ and transverse, with each degenerate set given once. Stability away from Γ wasn't calculated.", "The values leave out spin–orbit coupling.", "The remaining notes are on the crystal's structure and ground state.", "Where empty 5f levels set the gap, that in r²SCAN can be far narrower than a hybrid functional's, and we haven't tested it against measurement.", "With spin–orbit coupling a gap in r²SCAN is usually too narrow, so it needn't be nearer the real one than the gap without."], "caution": "Some of these results are doubtful; see the notes after them.", "structure": {"cell": {"a": 5.928, "b": 8.036, "c": 10.856, "alpha": 104.14, "beta": 101.1, "gamma": 106.84}, "sites": [["Na", "2i", 0.0256, 0.2208, 0.0933], ["Na", "2i", 0.1124, 0.3536, 0.4235], ["Na", "2i", 0.2895, 0.0331, 0.5843], ["Na", "2i", 0.4461, 0.1589, 0.9243], ["Np", "2i", 0.1353, 0.9136, 0.2485], ["O", "2i", 0.0178, 0.1984, 0.5958], ["O", "2i", 0.0779, 0.9469, 0.7473], ["O", "2i", 0.1112, 0.2741, 0.8964], ["O", "2i", 0.25, 0.5791, 0.6367], ["O", "2i", 0.2561, 0.6343, 0.8827], ["O", "2i", 0.2905, 0.0361, 0.0924], ["O", "2i", 0.3181, 0.4511, 0.2787], ["O", "2i", 0.3533, 0.7806, 0.24], ["O", "2i", 0.3794, 0.1035, 0.3929], ["H", "2i", 0.093, 0.331, 0.629], ["H", "2i", 0.2087, 0.5119, 0.8916], ["H", "2i", 0.2528, 0.6142, 0.7858], ["H", "2i", 0.3517, 0.6859, 0.6213], ["H", "2i", 0.3308, 0.5694, 0.266], ["H", "2i", 0.428, 0.1472, 0.1441], ["H", "2i", 0.4904, 0.4546, 0.3095]], "relaxed_in": "r²SCAN", "starting_structure": "a measured one from the Crystallography Open Database"}, "values": {"static_permittivity": 5.58, "electronic_permittivity": 2.55, "ionic_permittivity": 3.04, "refractive_index": 1.6, "principal_refractive_indices": [1.569, 1.597, 1.619], "birefringence": 0.05, "reflectance_below_the_gap": 0.053, "electronic_polarisability_Å3_per_formula_unit": 18.7, "static_permittivity_tensor": [[6.1, -0.51, 0.03], [-0.51, 5.37, -0.52], [0.03, -0.52, 5.28]], "electronic_permittivity_tensor": [[2.59, -0.04, 0.03], [-0.04, 2.56, 0.03], [0.03, 0.03, 2.49]], "born_charges_e": [{"site": "Na1", "mean": 1.04, "tensor": [[0.86, -0.16, 0.12], [-0.09, 1.02, -0.02], [0.01, -0.06, 1.24]]}, {"site": "Na2", "mean": 1.1, "tensor": [[0.96, -0.08, -0.14], [-0.05, 1.22, 0.02], [-0.07, 0.04, 1.12]]}, {"site": "Na3", "mean": 1.02, "tensor": [[1.25, 0.02, 0.06], [-0.03, 0.65, 0], [0.04, -0.08, 1.17]]}, {"site": "Na4", "mean": 1.09, "tensor": [[1.35, 0.12, -0.02], [0.04, 0.8, -0.07], [0.06, -0.07, 1.13]]}, {"site": "Np", "mean": 4.21, "tensor": [[4.69, -0.41, 0.37], [-0.41, 3.82, 0.61], [0.37, 0.5, 4.13]]}, {"site": "O1", "mean": -1.33, "tensor": [[-1.11, -0.4, 0.36], [-0.32, -1.44, 0.46], [0.35, 0.52, -1.43]]}, {"site": "O2", "mean": -1.42, "tensor": [[-2.21, 0.89, 0.08], [0.89, -1.28, 0.03], [0.02, 0.05, -0.77]]}, {"site": "O3", "mean": -1.41, "tensor": [[-0.94, -0.4, -0.58], [-0.37, -1.43, -0.73], [-0.59, -0.73, -1.87]]}, {"site": "O4", "mean": -1.53, "tensor": [[-1.6, 0, -0.02], [0.04, -1.53, 0.16], [-0.1, 0.05, -1.47]]}, {"site": "O5", "mean": -1.22, "tensor": [[-0.95, -0.2, 0.24], [-0.14, -1.29, 0.2], [0.15, 0.03, -1.42]]}, {"site": "O6", "mean": -1.27, "tensor": [[-1.14, -0.26, 0.27], [-0.29, -1.29, 0.54], [0.32, 0.54, -1.38]]}, {"site": "O7", "mean": -1.23, "tensor": [[-1.44, 0.46, -0.25], [0.39, -1.34, 0.1], [-0.13, 0.01, -0.9]]}, {"site": "O8", "mean": -1.48, "tensor": [[-2.3, 1.01, 0.04], [0.97, -1.46, 0.04], [0.03, 0.02, -0.67]]}, {"site": "O9", "mean": -1.38, "tensor": [[-1.07, -0.46, -0.63], [-0.48, -1.27, -0.74], [-0.55, -0.64, -1.8]]}, {"site": "H1", "mean": 0.46, "tensor": [[0.32, 0.19, 0.06], [0.11, 0.87, 0.03], [0.04, -0.04, 0.2]]}, {"site": "H2", "mean": 0.56, "tensor": [[0.29, 0.18, -0.02], [0.04, 1.1, -0.05], [0.02, 0.22, 0.28]]}, {"site": "H3", "mean": 0.69, "tensor": [[0.44, 0.1, -0.39], [0.11, 0.37, -0.33], [-0.27, -0.3, 1.28]]}, {"site": "H4", "mean": 0.41, "tensor": [[0.46, 0.12, 0.01], [0.13, 0.49, -0.05], [0.1, 0.08, 0.26]]}, {"site": "H5", "mean": 0.63, "tensor": [[0.41, -0.53, 0.1], [-0.26, 1.15, -0.13], [0.01, -0.06, 0.33]]}, {"site": "H6", "mean": 0.36, "tensor": [[0.41, 0.07, -0.02], [0.09, 0.46, 0.02], [-0.04, -0.03, 0.22]]}, {"site": "H7", "mean": 0.68, "tensor": [[1.33, -0.25, 0.36], [-0.37, 0.37, -0.11], [0.24, -0.04, 0.35]]}], "infrared_active_frequencies_cm-1": [65, 84, 94, 105, 115, 130, 138, 144, 156, 160, 179, 187, 187, 196, 200, 211, 217, 230, 237, 238, 245, 249, 261, 264, 281, 292, 304, 315, 318, 321, 339, 352, 370, 380, 419, 535, 548, 565, 605, 652, 669, 696, 705, 728, 744, 762, 831, 877, 896, 930, 1079, 1688, 1723, 2653, 3014, 3462, 3523, 3651, 3686, 3744], "permittivity_that_each_adds": [0.04, 0.03, 0.01, 0.06, 0.15, 0.07, 0.11, 0.05, 0.1, 0.03, 0.04, 0.04, 0.02, 0.04, 0.06, 0.07, 0.09, 0.05, 0.07, 0.14, 0.16, 0.14, 0.19, 0.16, 0.01, 0.02, 0.03, 0.02, 0.04, 0.1, 0.03, 0.09, 0.02, 0.05, 0.05, 0.01, 0.04, 0.09, 0.05, 0.03, 0.1, 0.05, 0.14, 0.02, 0.0, 0.01, 0.0, 0.0, 0.0, 0.02, 0.01, 0.0, 0.0, 0.02, 0.02, 0.01, 0.01, 0.01, 0.0, 0.0], "other_optical_frequencies_cm-1": [54, 60, 84, 90, 108, 114, 119, 120, 127, 145, 153, 154, 164, 175, 181, 196, 199, 202, 212, 224, 230, 236, 241, 245, 253, 258, 264, 285, 294, 301, 316, 322, 328, 343, 356, 371, 391, 411, 526, 559, 574, 612, 643, 677, 695, 712, 735, 744, 776, 835, 872, 906, 944, 1083, 1688, 1724, 2676, 3018, 3463, 3518, 3650, 3689, 3745], "highest_polar_longitudinal_frequency_cm-1": 3747}, "ground_state": {"method": "r²SCAN", "program": "dft", "energy_above_hull_meV_per_atom": 1, "magnetic_order": "none"}, "notes_on_the_results": {"notes": ["Of the 3.04 that the ions add to the mean permittivity, 0.19 comes from the vibration at 261 cm⁻¹ (kinetic energy 82% O and 13% Na). The lowest vibration that adds 0.1 or more is at 115 cm⁻¹ (53% Na, 34% O and 10% Np), and adds 0.15. The polar vibrations' mean frequency, weighted by what each adds and taken over inverse squares, is 215 cm⁻¹. That leaves out those under 105 cm⁻¹, which together add only 0.08.", "The lowest optical vibration's kinetic energy is 67% Np and 26% O, and the highest one's 94% H.", "A proton lies in a short hydrogen bond, which harmonic vibrations describe poorly.", "The structure's symmetry forbids piezoelectricity."]}, "run_times": {"this_property": ["r²SCAN DFPT Γ-point phonons, permittivity and Born charges with their ground state (42 atoms, 40 k-points, 48-point k-mesh for the field's response in a reduced basis): 71 min on 16 vCPUs (AMD EPYC)."]}}